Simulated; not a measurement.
{"formula": "Bi2Mg4O9", "space_group": "P-3c1", "property": "point defect", "of": {"defect": "O vacancy", "site": ["O", "12g", 0.0298, 0.3704, 0.9163]}, "method": {"name": "DD-RSH-CAM supercell at one k-point, with the atoms held where r²SCAN left them after a search in PBEsol, and corrected for its size", "program": "VASP 6.6.1, with our DFT code for the band gap and the permittivities, and pydefect 0.10.1 for the correction", "known_error": "Seven anion vacancies' levels were 0.2 eV from measured ones on average."}, "notes": ["In our tests on nine oxides of Zn, Cd or main-group metals, DD-RSH-CAM's gap was always wider than the measured one, by 0.7 eV on average. So this gap may be too wide, and levels may lie nearer one edge or both than is given.", "The remaining notes are on the crystal's structure and ground state.", "The gap in r²SCAN is typically 20 to 30% too narrow, by our tests."], "caution": "Some of these results are doubtful; see the notes after them.", "structure": {"cell": {"a": 5.287, "c": 14.23}, "sites": [["Bi", "4c", 0, 0, 0.1406], ["Mg", "4d", "1/3", "2/3", 0.0166], ["Mg", "4d", "1/3", "2/3", 0.3124], ["O", "6f", 0.2966, 0, 0.25], ["O", "12g", 0.0298, 0.3704, 0.9163]], "relaxed_in": "r²SCAN", "starting_structure": "a calculated one from the Alexandria database"}, "values": {"host_band_gap_eV": 4.0, "stable_charges": [2, 1, 0], "further_charges_may_be_stable": true, "transition_levels": [{"charges": "+2/+1", "above_valence_band_eV": 1.83, "below_conduction_band_eV": 2.17}, {"charges": "+1/0", "above_valence_band_eV": 2.38, "below_conduction_band_eV": 1.62}]}, "ground_state": {"method": "r²SCAN", "program": "our DFT code", "energy_above_hull_meV_per_atom": 0, "magnetic_order": "none"}, "notes_on_the_results": {"notes": ["Charges from +2 to 0 were calculated, in a supercell of 120 atoms whose images lie 10.6 Å apart. There, at one mean-value k-point, away from Γ, VASP relaxed seven defect structures with PBEsol, and then, with r²SCAN, the best at each charge that the defect held. A relaxation stops, often at its first step in the second functional, once it is predicted to gain under 4 meV more in the first or 8 meV in the second, and that gain is counted. One that runs out of steps may have up to 50 meV left. The size correction (after Kumagai and Oba) uses a static permittivity of 9.8 to 13.7 by axis. Of two sites it is on the one that is lowest at a charge of +2, by 0.01 eV in PBEsol. Its other charges were started only there, and on another site its levels may differ.", "VASP then ran DD-RSH-CAM on three of the defect's structures and on the perfect cell, with the atoms held. Those are the states that were stable in r²SCAN or might become so, and the hybrid hasn't tested any other charge. The valence-band top is the perfect cell's highest level, moved by r²SCAN's step from its k-point to the true top, and the gap of 4.0 eV is DD-RSH-CAM's by our DFT code. These values leave out spin–orbit coupling, which widens the ground state's gap by 0.04 eV. DD-RSH-CAM's share of exact exchange falls from 100% at short range to 23% at long range, which is the inverse of the crystal's electronic permittivity, and is half way between at 0.4 Å.", "As the Fermi level rises through the gap, the defect's charge goes from +2 to +1, then 0. (+2/+1) lies 1.83 eV above the valence-band top and 2.17 eV below the conduction-band bottom. (+1/0) lies 2.38 eV above the valence-band top and 1.62 eV below the conduction-band bottom. No negative state was found to be stable in the gap.", "Counting from the valence-band top, the study from r²SCAN's energies, in HSE06's gap of 2.8 eV, has (+2/+1) at 1.16 eV; (+1/0) at 1.76 eV. That puts (+2/+1) 1.68 eV and (+1/0) 1.09 eV below HSE06's conduction-band bottom.", "At a charge of +2, its nearest Bi (at first 2.05 Å away) moves about 0.25 Å outwards, and its 3 nearest Mg (at first 2.06 to 2.17 Å away) move about 0.25 Å outwards. At a charge of +1, with one unpaired electron and 89% of the atoms' spin on four O and one Bi, its nearest Bi (at first 2.05 Å away) moves by under 0.05 Å on average, and its 3 nearest Mg (at first 2.06 to 2.17 Å away) move about 0.2 Å outwards. At a charge of 0, its nearest Bi (at first 2.05 Å away) moves about 0.15 Å inwards, and its 3 nearest Mg (at first 2.06 to 2.17 Å away) move about 0.2 Å outwards.", "At a charge of +2, DD-RSH-CAM leaves a force of 1.2 eV/Å, net of any in the perfect cell, on an atom, so that state might gain up to some tenths of an eV by relaxing.", "No run was made at a negative charge, since the search stops where PBEsol shows no level of the defect's own for more electrons, so such a state isn't ruled out."]}, "run_times": {"this_property": ["Our DFT code, r²SCAN DFPT permittivity and Born charges with their ground state (30 atoms, 50 k-points, further k-points of its own for the field's response): 38 s on 16 vCPUs (AMD EPYC).", "Our DFT code, RPA@r²SCAN dielectric matrix at one q-point with its ground state (30 atoms, 4 k-points, 1,437 empty bands, 150 eV screening cutoff): 47 s on 16 vCPUs (AMD EPYC).", "Our DFT code, DD-RSH-CAM single point (30 atoms, 36 k-points): 70 s on 16 vCPUs (AMD EPYC).", "Our DFT code, DD-RSH-CAM's screened stand-in single point with band energies (30 atoms, 36 k-points, bands at 1 k-point): 75 s on 16 vCPUs (AMD EPYC).", "Our DFT code, HSE06 single point with band energies (30 atoms, 36 k-points, bands at 1 k-point): 78 s on 16 vCPUs (AMD EPYC).", "Our DFT code, r²SCAN single point with band energies (30 atoms, 72 k-points, bands at 4 k-points): 20 s on 4 vCPUs (AMD EPYC).", "Our DFT code, r²SCAN DFPT Γ-point phonons, permittivity and Born charges with their ground state (30 atoms, 50 k-points, further k-points of its own for the field's response): 2.0 min on 16 vCPUs (AMD EPYC).", "pydefect, finite-size charge corrections, 9 runs: 2 to 3 s each on 4 vCPUs, summing to 20 s.", "Its runs, timed or not, include those on the perfect crystal, and the semilocal search for the defect's structures."]}}